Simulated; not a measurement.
{"material": "amorphous SiO₂/largely crystalline HfO₂ with an oxide layer of 50% Nb and 50% Ta", "family": "dipole layers between amorphous silica and largely crystalline hafnia", "design": {"dopant": "Nb", "codopant": "Ta", "share": 50}, "added_cations_1e14_per_cm2": {"Nb": 3.63, "Ta": 3.63}, "method": "Learned potentials made this structure. NEP89 quenched the two films, and PET-MAD relaxed them, and then, with every mass set to 25 u, melted the middle of the stack at 5000 K, held it at 3200 K for 4.5 ps, cooled it to 1400 K in 9 ps and then to 100 K, and relaxed it. r²SCAN at 500 eV (PAW, Γ point, dipole correction) then relaxed it for up to 12 steps, towards 0.12 eV/Å. Atoms tagged 0 stayed where the potentials put them, and those tagged 2 moved as one body. The undoped stacks' and crystalline oxides' values were calculated beforehand in the DFT code, with the same PAW files. A threshold shift is the vacuum step of a blank, which is the same stack with a layer of HfO₂, less this stack's.", "check_against_measurements": "This method missed its check: for six elements, differences between mean shifts were 0.32 V off, where 0.25 was allowed and predicting no change gives 0.44. That supports a large change's direction, and not its size. The other quantities are unchecked. No measured shift was compared for Nb.", "limits": "There is no silicon channel, gate metal or fixed charge, and the layer was put at the interface by hand. The potentials have no explicit long-range electrostatics. PET-MAD's energies favour large dipoles more than r²SCAN's do, so it probably exaggerates differences between layers. The slab's free faces can set its gap. The melt's height is fixed by an assumed volume for each oxide, which the added thickness mostly repeats.", "note": "This is one small glass. Its step scatters from glass to glass by 0.6 to 1.2 V, depending on the layer, so only the mean of many is a prediction. A state's shares are as the DFT code divides it among the atoms, and another division would give other shares.", "zero_of_the_shifts": "The blank only adds HfO₂ to HfO₂, which should shift nothing, yet its vacuum step lies 0.26 ± 0.05 V from that of the stack with no layer, for an unknown cause. So the zero of these shifts is unsure by about that much, and those from the blank were mostly more negative than the measured ones. This layer's mean shift is negative from the blank and positive from the stack with no layer, so the calculation doesn't show which way it moves a threshold.", "threshold_shift_of_all_cells_V": {"mean": -0.201, "standard_error": 0.067, "cells": 128, "mean_from_the_stack_with_no_layer": 0.063}, "r2SCAN": {"vacuum_step_hafnia_less_silica_eV": -3.092, "slab_gap_eV": 2.171, "highest_filled_state_shares": {"Si": 0.04, "O": 0.96, "Hf": 0.0, "Nb": 0.0, "Ta": 0.0}, "lowest_empty_state_shares": {"Si": 0.0, "O": 0.31, "Hf": 0.06, "Nb": 0.61, "Ta": 0.02}, "threshold_shift_V": 1.466, "largest_force_left_eV_per_angstrom": 0.108, "dopants": {"Nb": {"effective_coordination_number": 4.13, "oxygen_bond_angstrom": 1.892, "share_of_its_oxygens_on_Si": 0.06, "share_of_its_oxygens_on_Hf": 0.72}, "Ta": {"effective_coordination_number": 4.78, "oxygen_bond_angstrom": 1.916, "share_of_its_oxygens_on_Si": 0.05, "share_of_its_oxygens_on_Hf": 0.7}}, "Si_O_Si_bridges": 47, "oxygens_on_one_Si": 3, "O_O_bonds": 0}, "structure_from_the_learned_potentials": {"cell_angstrom": [10.5, 10.5, 30.0], "elements": "Si Si O O Si O O Si O Si Si Si O O O O Si Si O O O O Si O O O O O Si O Si O O O O O Si O Si O Si O O O O O O O O O Si O Si Si Si Si O Si O O O O O Si Si O O O O O O Si O O O O O O Hf O O O O O Hf O O Hf O Hf O O Hf O O O Hf Hf O Hf Hf O O Hf O O O O Hf Hf O Hf Hf Hf O O O O Hf O O O O O O O Hf O Hf Hf O O Hf O O O O Hf Hf Hf O Hf O O O O Nb Ta O O Ta O Nb Nb O O O O O O O Nb O O O O O Ta Ta O O O", "tags": "1001111011100101110100101010010110101001110001111110100011100001001110101122122121122222211111211212222112122221212111122211111121222121212111221111111111111111111111111111", "positions_angstrom": [[7.239, 4.105, 12.474], [10.06, 7.42, 6.399], [2.42, 7.739, 7.538], [3.807, 8.107, 9.813], [0.076, 0.008, 13.535], [0.673, 3.522, 9.516], [6.148, 5.806, 9.97], [6.4, 3.985, 6.946], [5.702, 10.488, 10.929], [2.271, 1.546, 12.124], [8.675, 1.706, 11.93], [7.18, 6.887, 6.093], [9.618, 8.591, 7.451], [3.824, 1.205, 12.45], [2.889, 2.609, 8.462], [0.64, 9.325, 9.936], [0.611, 3.601, 11.126], [7.466, 4.88, 9.636], [6.654, 5.325, 6.003], [7.472, 3.75, 10.773], [2.307, 5.9, 5.742], [6.117, 7.909, 5.362], [5.03, 5.236, 11.02], [0.992, 3.598, 6.936], [4.105, 4.262, 10.111], [8.722, 7.001, 5.533], [9.728, 7.522, 11.412], [6.251, 1.048, 8.51], [8.091, 9.01, 7.816], [5.639, 4.455, 12.284], [3.432, 8.661, 8.388], [1.985, 0.815, 10.702], [1.303, 1.087, 13.354], [0.709, 1.144, 8.383], [8.278, 5.441, 12.448], [4.889, 4.062, 7.515], [9.364, 5.951, 11.346], [2.571, 5.163, 8.216], [4.986, 8.916, 5.987], [1.857, 7.481, 11.388], [1.511, 0.08, 9.342], [0.619, 9.256, 12.689], [0.806, 8.001, 5.495], [0.138, 6.085, 7.16], [6.625, 2.439, 6.364], [5.635, 10.283, 13.644], [8.02, 1.126, 10.578], [7.693, 2.567, 12.863], [9.195, 0.476, 12.841], [8.812, 5.76, 9.827], [3.431, 7.767, 11.33], [2.778, 10.134, 8.38], [0.552, 8.428, 11.323], [1.266, 2.675, 8.271], [3.678, 4.028, 8.582], [6.469, 0.862, 6.885], [4.209, 6.435, 11.723], [4.772, 10.398, 12.252], [9.992, 2.55, 11.572], [7.447, 4.266, 8.145], [7.717, 10.283, 6.829], [4.834, 8.659, 7.594], [3.55, 8.438, 5.301], [6.878, 0.293, 9.836], [1.484, 5.181, 6.99], [7.299, 7.582, 7.579], [1.988, 3.132, 11.88], [7.658, 9.46, 9.305], [10.223, 10.112, 15.058], [5.354, 0.035, 5.96], [3.871, 9.053, 12.204], [2.321, 7.546, 5.923], [3.006, 3.327, 15.854], [2.604, 2.793, 18.995], [3.662, 4.419, 24.648], [6.107, 7.914, 24.696], [5.038, 4.466, 20.226], [6.427, 6.162, 22.884], [7.544, 0.914, 23.164], [2.308, 6.113, 15.148], [3.706, 6.158, 22.688], [10.248, 5.711, 15.761], [5.161, 0.94, 20.961], [8.96, 9.661, 22.687], [7.544, 4.413, 23.17], [8.914, 7.914, 24.645], [3.661, 0.914, 24.639], [2.295, 7.911, 23.166], [6.102, 0.909, 24.689], [1.19, 4.427, 19.491], [5.027, 1.038, 16.275], [9.361, 8.091, 17.169], [9.204, 9.584, 20.492], [10.288, 4.438, 20.943], [8.908, 0.916, 24.64], [7.238, 9.561, 15.788], [9.031, 10.006, 16.612], [10.208, 6.161, 24.273], [10.378, 7.741, 20.542], [2.295, 4.413, 23.17], [4.96, 9.659, 24.267], [6.426, 2.664, 22.882], [1.18, 9.662, 22.886], [6.594, 4.152, 18.887], [10.326, 0.97, 20.59], [6.106, 4.409, 24.699], [5.165, 2.25, 18.814], [8.954, 2.667, 22.688], [4.958, 6.16, 24.275], [2.292, 0.914, 23.168], [3.705, 2.67, 22.689], [8.924, 6.205, 20.544], [7.547, 7.911, 23.169], [3.926, 2.61, 20.576], [1.176, 6.161, 22.878], [7.838, 0.87, 21.069], [7.233, 6.3, 18.957], [7.791, 2.481, 19.038], [9.192, 2.694, 20.606], [8.912, 4.419, 24.645], [3.708, 9.659, 22.683], [1.175, 2.662, 22.878], [2.598, 0.98, 20.964], [5.429, 9.676, 19.133], [1.632, 4.829, 17.521], [7.743, 4.398, 20.841], [1.211, 0.9, 19.013], [7.894, 7.964, 21.002], [10.207, 9.661, 24.275], [3.819, 6.11, 20.56], [0.857, 7.909, 24.695], [0.851, 0.914, 24.697], [4.957, 2.662, 24.274], [4.847, 6.164, 15.271], [0.855, 4.41, 24.696], [2.622, 8.069, 21.029], [3.664, 7.912, 24.638], [3.995, 9.739, 20.648], [10.206, 2.662, 24.272], [3.485, 7.346, 16.269], [0.206, 9.562, 19.032], [6.604, 0.798, 19.476], [6.431, 9.66, 22.876], [8.954, 6.164, 22.687], [0.028, 3.145, 15.754], [2.629, 9.727, 19.17], [5.858, 7.743, 18.748], [1.48, 8.127, 19.318], [8.039, 9.956, 18.835], [2.617, 4.302, 21.066], [9.108, 6.264, 17.063], [5.335, 8.344, 17.008], [6.269, 5.137, 15.688], [3.791, 2.235, 17.151], [1.94, 7.752, 17.541], [4.447, 6.553, 18.476], [7.003, 4.323, 14.282], [9.944, 5.81, 18.774], [3.764, 8.951, 15.209], [10.422, 2.916, 18.869], [10.267, 0.932, 17.533], [9.321, 2.63, 17.061], [2.05, 6.233, 19.618], [5.521, 4.081, 17.145], [2.518, 1.002, 17.279], [5.095, 7.756, 20.582], [7.409, 6.536, 16.202], [5.44, 9.876, 15.471], [1.445, 4.605, 15.776], [8.222, 4.315, 17.318], [0.236, 5.096, 11.579], [8.125, 1.481, 16.382]]}, "structure_after_r2SCAN": {"cell_angstrom": [10.5, 10.5, 30.0], "elements": "Si Si O O Si O O Si O Si Si Si O O O O Si Si O O O O Si O O O O O Si O Si O O O O O Si O Si O Si O O O O O O O O O Si O Si Si Si Si O Si O O O O O Si Si O O O O O O Si O O O O O O Hf O O O O O Hf O O Hf O Hf O O Hf O O O Hf Hf O Hf Hf O O Hf O O O O Hf Hf O Hf Hf Hf O O O O Hf O O O O O O O Hf O Hf Hf O O Hf O O O O Hf Hf Hf O Hf O O O O Nb Ta O O Ta O Nb Nb O O O O O O O Nb O O O O O Ta Ta O O O", "tags": "1001111011100101110100101010010110101001110001111110100011100001001110101122122121122222211111211212222112122221212111122211111121222121212111221111111111111111111111111111", "positions_angstrom": [[7.29, 4.202, 12.434], [10.06, 7.42, 6.399], [2.42, 7.739, 7.538], [3.79, 8.147, 9.837], [0.187, 0.138, 13.514], [0.652, 3.542, 9.487], [6.177, 5.821, 9.97], [6.4, 3.985, 6.946], [5.66, 10.454, 10.817], [2.349, 1.62, 12.043], [8.693, 1.773, 11.978], [7.18, 6.887, 6.093], [9.618, 8.591, 7.451], [3.892, 1.257, 12.387], [2.889, 2.609, 8.462], [0.675, 9.343, 9.951], [0.622, 3.629, 11.089], [7.498, 4.917, 9.611], [6.654, 5.325, 6.003], [7.558, 3.797, 10.765], [2.307, 5.9, 5.742], [6.117, 7.909, 5.362], [5.045, 5.254, 11.002], [0.992, 3.598, 6.936], [4.123, 4.273, 10.106], [8.722, 7.001, 5.533], [9.785, 7.567, 11.403], [6.251, 1.048, 8.51], [8.091, 9.01, 7.816], [5.678, 4.46, 12.248], [3.432, 8.661, 8.388], [2.036, 0.836, 10.67], [1.404, 1.192, 13.289], [0.709, 1.144, 8.383], [8.301, 5.548, 12.394], [4.889, 4.062, 7.515], [9.402, 6.012, 11.29], [2.571, 5.163, 8.216], [4.986, 8.916, 5.987], [1.914, 7.552, 11.496], [1.528, 0.091, 9.329], [0.619, 9.338, 12.695], [0.806, 8.001, 5.495], [0.138, 6.085, 7.16], [6.625, 2.439, 6.364], [5.875, 10.534, 13.476], [7.963, 1.133, 10.692], [7.77, 2.704, 12.922], [9.246, 0.598, 12.947], [8.836, 5.815, 9.78], [3.489, 7.813, 11.37], [2.778, 10.134, 8.38], [0.602, 8.479, 11.347], [1.266, 2.675, 8.271], [3.678, 4.028, 8.582], [6.469, 0.862, 6.885], [4.246, 6.455, 11.726], [4.838, 10.451, 12.194], [10.023, 2.564, 11.549], [7.447, 4.266, 8.145], [7.717, 10.283, 6.829], [4.834, 8.659, 7.594], [3.55, 8.438, 5.301], [6.896, 0.305, 9.826], [1.484, 5.181, 6.99], [7.299, 7.582, 7.579], [2.036, 3.196, 11.791], [7.714, 9.493, 9.311], [10.513, 10.351, 15.088], [5.354, 0.035, 5.96], [3.995, 9.068, 12.278], [2.321, 7.546, 5.923], [3.379, 3.994, 15.674], [2.96, 3.483, 18.848], [4.075, 5.132, 24.493], [6.52, 8.626, 24.541], [5.412, 5.167, 20.082], [6.84, 6.874, 22.729], [7.957, 1.626, 23.009], [2.71, 6.802, 14.988], [4.119, 6.871, 22.532], [10.704, 6.469, 15.687], [5.553, 1.649, 20.822], [9.374, 10.374, 22.532], [7.958, 5.125, 23.015], [9.328, 8.626, 24.49], [4.074, 1.627, 24.484], [2.708, 8.623, 23.01], [6.515, 1.621, 24.534], [1.565, 5.122, 19.312], [5.408, 1.718, 16.047], [9.51, 8.714, 17.282], [9.598, 10.298, 20.335], [10.69, 5.12, 20.806], [9.322, 1.628, 24.485], [7.606, 10.281, 15.689], [9.351, 10.623, 16.608], [10.622, 6.874, 24.118], [10.75, 8.445, 20.364], [2.709, 5.125, 23.015], [5.373, 10.372, 24.112], [6.839, 3.376, 22.726], [1.594, 10.374, 22.731], [6.962, 4.858, 18.751], [10.722, 1.68, 20.416], [6.519, 5.121, 24.544], [5.527, 2.918, 18.655], [9.367, 3.379, 22.532], [5.371, 6.872, 24.12], [2.705, 1.626, 23.013], [4.118, 3.382, 22.534], [9.331, 6.894, 20.376], [7.96, 8.624, 23.014], [4.292, 3.314, 20.409], [1.59, 6.873, 22.723], [8.232, 1.583, 20.926], [7.59, 6.961, 18.745], [8.168, 3.195, 18.903], [9.588, 3.396, 20.448], [9.326, 5.132, 24.49], [4.122, 10.372, 22.528], [1.588, 3.374, 22.723], [2.998, 1.675, 20.823], [5.827, 10.373, 18.982], [2.113, 5.538, 17.37], [8.137, 5.115, 20.703], [1.596, 1.608, 18.807], [8.276, 8.665, 20.828], [10.621, 10.373, 24.12], [4.178, 6.807, 20.403], [1.27, 8.622, 24.54], [1.264, 1.626, 24.542], [5.37, 3.374, 24.119], [5.24, 6.796, 15.189], [1.269, 5.122, 24.54], [3.009, 8.785, 20.88], [4.078, 8.625, 24.483], [4.381, 10.446, 20.492], [10.62, 3.375, 24.117], [3.874, 7.941, 16.2], [0.577, 10.276, 18.853], [6.972, 1.524, 19.339], [6.844, 10.373, 22.721], [9.368, 6.876, 22.532], [0.386, 3.886, 15.6], [3.016, 10.431, 19.017], [6.246, 8.44, 18.632], [1.858, 8.839, 19.163], [8.437, 10.727, 18.713], [3.006, 5.001, 20.912], [9.421, 6.91, 16.892], [5.854, 8.947, 16.869], [6.644, 5.706, 15.549], [4.206, 2.915, 16.944], [2.275, 8.415, 17.414], [4.763, 7.293, 18.357], [7.044, 4.582, 14.245], [10.289, 6.396, 18.622], [4.077, 9.631, 15.295], [10.788, 3.609, 18.696], [10.683, 1.63, 17.32], [9.696, 3.306, 16.899], [2.38, 6.939, 19.528], [5.828, 4.808, 17.075], [2.932, 1.689, 17.128], [5.474, 8.451, 20.454], [7.909, 7.1, 15.756], [5.802, 10.493, 15.336], [1.843, 5.309, 15.624], [8.52, 4.994, 17.124], [0.246, 5.124, 11.544], [8.496, 2.148, 16.275]]}, "run_times": ["melt and quench of 2 cells with the learned potential PET-MAD, 64 runs (172 atoms): 2,566 to 5,999 s each on 4 vCPUs (AMD EPYC, Intel Xeon).", "r²SCAN relaxation, 128 runs (172 atoms): 135 to 1,030 s each on 16 vCPUs (AMD EPYC, Intel Xeon).", "HSE06 single point, 4 runs (172 atoms): 442 to 1,088 s each on 16 vCPUs (AMD EPYC, Intel Xeon)."]}